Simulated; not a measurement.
{"formula": "Cs2NaYCl6", "space_group": "Fm-3m", "property": "lattice thermal conductivity", "of": {"temperature_K": 600}, "method": {"name": "the phonons' Boltzmann equation with three-phonon, four-phonon and isotope scattering, and wave-like tunnelling between branches, on forces from r²SCAN+rVV10", "program": "The DFT code, phono3py 4.13 and FourPhonon 1.3, with our own scripts for the force constants", "known_error": "In our tests near 300 K, some in PBEsol, crystals that were too anharmonic for this method or had imaginary modes came out at 0.3 to 4 times the measured value."}, "notes": ["Wavevectors q are in the reciprocal axes of the conventional cell.", "The remaining notes are on the crystal's structure and ground state.", "The gap of a halide in r²SCAN+rVV10 is typically 25 to 35% too narrow, by our tests."], "caution": "Some of these results are doubtful; see the notes after them.", "values": {"conductivity_W_per_m_K": null}, "structure": {"cell": {"a": 10.64}, "sites": [["Cs", "8c", 0.25, 0.25, 0.25], ["Na", "4a", 0, 0, 0], ["Y", "4b", 0.5, 0.5, 0.5], ["Cl", "24e", 0.254, 0, 0]], "relaxed_in": "r²SCAN+rVV10", "starting_structure": "a measured one from the Crystallography Open Database"}, "ground_state": {"method": "r²SCAN+rVV10", "program": "dft", "energy_above_hull_meV_per_atom": 0, "magnetic_order": "none"}, "notes_on_the_results": {"notes": ["The conductivity isn't settled, since in displacements as large as thermal motion's at 600 K the cubic forces are 36.5% of the harmonic ones, and we trust force constants of the lattice at rest only up to 30%. The fitted force constants give no imaginary phonon.", "Its phonons' widths are on average 40.3% of their frequencies, counting none as over 100%, where we trust this perturbation theory only up to 8%. Without four-phonon scattering, whose calculated rates are unsure once they are so high, the mean width would be 15.4%. The solution itself came to 0.30 W/(m K), as a mean over directions. That and the figures below may be far off, and count as no values. In our tests, crystals that were too anharmonic mostly came out at 0.4 to 0.9 times their measured conductivities, but CuI at 4 times. The force constants were fitted to the forces in 52 randomly displaced supercells, with Born charges found by perturbation theory with r²SCAN.", "The heat capacity is 1.36 MJ/(m³ K). In displacements as large as classical thermal motion's, the cubic forces are 37% of the harmonic ones. The strongest bonds set that figure, which says little of a loosely held atom. Over all the modes, most of which carry little heat, the phonons' widths are on average 40.3% of their frequencies, and would be 15.4% without four-phonon scattering. Four-phonon collisions make 47% of the scattering of those that carry the heat.", "Half of the heat is carried by phonons below 66 cm⁻¹, and nine tenths below 248, in a spectrum that reaches 314 and whose widest gap runs from 201 to 234. Half is carried by free paths of over 0.44 nm, in modes that hold 5.4% of the heat capacity. Half is carried by phonons that are faster than 1.6 km/s, and half by those that live longer than 0.22 ps. These medians follow whichever modes still carry the heat, so more scattering can raise them.", "By frequency, in steps of 50 cm⁻¹ from zero, the shares of the heat are 44, 10, 11, 23, 3 and 8%, with 2% above 300. By branch, counted from the lowest at each wavevector, the first 6 carry 17, 19, 3, 3, 1 and 1%, and the other 24 together 57%.", "These are the 8 modes with the largest shares of the heat on this mesh of 729 wavevectors, each with its number of equivalent wavevectors, its frequency, speed and lifetime, and their joint share: branch 1 at q = (1/9, 1/9, 1/9), ×8, 13 cm⁻¹, 2.1 km/s, 4.3 ps, 4.7%; branch 2 at q = (1/9, 1/9, 1/9), ×8, 13 cm⁻¹, 2.1 km/s, 4.3 ps, 4.7%; branch 2 at q = (1/3, 1/9, 1/9), ×24, 23 cm⁻¹, 1.8 km/s, 1.6 ps, 2.8%; branch 2 at q = (2/9, 2/9, 0), ×12, 22 cm⁻¹, 1.8 km/s, 2.5 ps, 2.5%; branch 1 at q = (1/3, 1/9, 1/9), ×24, 22 cm⁻¹, 1.7 km/s, 1.5 ps, 2.3%; branch 1 at q = (2/9, 0, 0), ×6, 13 cm⁻¹, 1.8 km/s, 3.1 ps, 1.7%; branch 2 at q = (2/9, 0, 0), ×6, 13 cm⁻¹, 1.8 km/s, 3.1 ps, 1.7%; branch 1 at q = (2/9, 2/9, 0), ×12, 18 cm⁻¹, 1.7 km/s, 1.9 ps, 1.7%. The modes nearest Γ also stand for the longer waves that the mesh misses, so their shares, and those of the lowest frequencies, depend on the mesh. The four-phonon rates are sampled at random, so the lifetime and share of a mode that is scattered mostly that way can be far off.", "It would be 62% higher without four-phonon scattering, the same with one isotope of each element, and 1% lower by relaxation times, which treat every collision as resisting the flow. Tunnelling between modes gives 64% of it, or 0.19 W/(m K), which is left out of the shares of the heat above. Our own correction for the longest sound waves, which phono3py's mesh samples poorly, gives 3% of the conductivity. In grains of 100 nm, whose walls scatter every phonon, it is 0.30 W/(m K), or 100% as much. That includes 0.19 W/(m K) of tunnelling, which was calculated again with the walls' scattering added to the modes' widths. Of the heat in those grains, tunnelling aside, half is carried below 70 cm⁻¹ and nine tenths below 248, and the lowest three branches carry 37%. Tunnelling isn't calculated again for the mean values without four-phonon scattering and with one isotope of each element, but is held at 0.19 W/(m K).", "By the fitted force constants, the lowest optical mode at Γ is 23 cm⁻¹, with 100% of its kinetic energy on Cl; and the lowest mode of the waves that double the cell, at X, is 27 cm⁻¹, moving the atoms mostly across the wavevector, with 100% of its kinetic energy on Cl. Under 40 cm⁻¹ the fit can be off by tens of cm⁻¹, and can hide a weak instability. A mode can be low because its atoms are heavy, so these shares needn't show which atom is held most loosely.", "At 600 K its phonons are strongly damped. Heat then also shifts their frequencies, which is left out, and can change the value by a third or more.", "A separate calculation of its harmonic spectrum, by frozen waves, found no imaginary mode at its own wavevectors."]}, "run_times": {"this_property": ["Drawing of randomly displaced supercells: 1 s on 4 vCPUs (Intel Xeon).", "r²SCAN+rVV10 single point, 38 runs: from 13 s (30 atoms, 4 k-points) to 25 s (50 atoms, 2 k-points) on 4 vCPUs (AMD EPYC), summing to 12 min.", "r²SCAN+rVV10 single point, 18 runs: from 7 s (40 atoms, 4 k-points) to 15 s (50 atoms, 4 k-points) on 16 vCPUs (AMD EPYC), summing to 2.8 min.", "r²SCAN DFPT permittivity and Born charges with their ground state (10 atoms, 3×3×3 k-mesh, further k-points of its own for the field's response): 16 s on 4 vCPUs (AMD EPYC).", "phono3py and FourPhonon, phonon Boltzmann transport with three-phonon scattering and randomly sampled four-phonon processes, after a fit of force constants to given forces (10 atoms, 729 three-phonon q-points): 52 s on 16 vCPUs (AMD EPYC).", "Together these used 1.8 vCPU-hours."]}}